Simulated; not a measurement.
{"formula": "La4PdSn3", "space_group": "Pmm2", "property": "orbital make-up of the electronic states", "method": {"name": "r²SCAN, with Löwdin's projections of the states", "program": "our DFT code", "known_error": "In our tests on 61 crystals, our DFT code and VASP agreed within 0.05 eV on a centre and 1 point on a share nine times in ten, but another choice of orbitals often changes a share by 10 to 60% of itself, and typically moves a centre by 0.1 eV, or by 0.3 for an early metal's d and 0.7 for a metal's p."}, "notes": ["Our DFT code projects the states on free atoms' orbitals, made orthogonal by Löwdin's method, and our own script averages over energy, so counts and shares are approximate.", "A shell's centre is the mean energy of the middle 80% of its filled states, over all its element's atoms, and its marks are the means around their 10% and 90% points. Its count includes its share of the bonds, so a formally empty shell has one too.", "Energies are from the Fermi level, and states are counted down to −12 eV, or −17 for La 5d, Sn 5s and Sn 5p. A shell may have gaps between its marks, so its centre is a mean and needn't be a level. Weight in a distant band can pull a mark far out, and the centre too.", "Densities of states are of both spins, and are converged to about 5%, except beside narrow peaks and in dips. Those at the Fermi level are averaged over about 0.1 eV, so beside a steep edge they take in its tail.", "The rest of the states lies in shells that aren't named, such as most elements' outer s, or in no orbital, as between the atoms. Most metals' empty p shells aren't projected on, so their neighbours' counts and shares take in part of that weight.", "The d shell of La is wide enough to take in part of the neighbours' states, so its weight in the filled states and at the Fermi level can be too high.", "The f shell of La is empty in the free atom, so its count is mixed in from other states, and its weight in the filled states and at the Fermi level depends much on the projection.", "These states are calculated without spin–orbit coupling, which would split Sn 5p."], "caution": "The crystal's structure or ground state is in some doubt; see the notes after the results.", "values": {"filled_shells": {"La 5d": {"electrons_per_atom": 2.1, "centre_eV": -1.64, "lower_mark_eV": -5.3, "upper_mark_eV": -0.2}, "La 4f": {"electrons_per_atom": 0.1, "centre_eV": -1.36, "lower_mark_eV": -3.9, "upper_mark_eV": -0.2}, "Pd 4d": {"electrons_per_atom": 9.3, "centre_eV": -2.98, "lower_mark_eV": -3.4, "upper_mark_eV": -2.2}, "Sn 5s": {"electrons_per_atom": 1.3, "centre_eV": -7.2, "lower_mark_eV": -8.6, "upper_mark_eV": -4.8}, "Sn 5p": {"electrons_per_atom": 2.8, "centre_eV": -1.93, "lower_mark_eV": -3.8, "upper_mark_eV": -0.5}}, "states_at_the_fermi_level_per_eV_per_atom": 0.62, "mean_states_per_eV_per_atom_in_ranges_from_the_fermi_level": {"−1.5 to 0 eV": 0.75, "−0.3 to 0 eV": 0.86, "0 to 0.3 eV": 0.64, "0 to 1.5 eV": 0.86}, "shares_at_the_fermi_level_percent": {"La 5d": 60, "Sn 5p": 20, "La 4f": 6, "Pd 4d": 3, "Sn 5s": 1, "the rest": 11}, "states_at_the_fermi_level_per_eV_per_atom_of_its_element": {"La 5d": 0.75, "La 4f": 0.07, "Pd 4d": 0.13, "Sn 5s": 0.013, "Sn 5p": 0.32}}, "structure": {"cell": {"a": 4.563, "b": 4.6, "c": 11.78}, "sites": [["La", "1a", 0, 0, 0], ["La", "1b", 0, 0.5, 0.4718], ["La", "1c", 0.5, 0, 0.7065], ["La", "1d", 0.5, 0.5, 0.2139], ["Pd", "1a", 0, 0, 0.2681], ["Sn", "1b", 0, 0.5, 0.7606], ["Sn", "1c", 0.5, 0, 0.4227], ["Sn", "1d", 0.5, 0.5, 0.9335]], "relaxed_in": "r²SCAN", "starting_structure": "a calculated one from the Alexandria database"}, "ground_state": {"method": "r²SCAN", "program": "our DFT code", "energy_above_hull_meV_per_atom": 91, "magnetic_order": "ferrimagnetic", "kind_of_order_is_decided_in_this_method": false}, "notes_on_the_results": {"notes": ["Within 1.5 eV of the Fermi level the density of states, per eV and atom and averaged over about 0.1 eV, is highest (1.33) at the upper end of that range. Within 1.5 eV of the Fermi level it is lowest (0.53) at −1.20 eV.", "The remaining notes are on the crystal's structure and ground state.", "The magnetic order is undecided, since the lowest states are too close to rank with confidence. DFT often gives a metal weak moments that the real one lacks, so this one's may not be real."]}, "run_times": {"this_property": ["Our DFT code, r²SCAN single point with density of states (8 atoms, 192 k-points, 1,260-point k-mesh for the density of states, spin-polarised): 2.1 min on 16 vCPUs (AMD EPYC)."]}}